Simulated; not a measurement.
{"formula": "Na6MgS4", "space_group": "P6_3mc", "property": "point defect", "of": {"defect": "Na vacancy", "site": ["Na", "6c", 0.467, 0.533, 0.3301]}, "method": {"name": "r²SCAN supercell at one k-point, searched from several starting structures in PBEsol, corrected for its size, and set against HSE06's band edges", "program": "VASP 6.6.1, with our DFT code for the band edges and the permittivity, and pydefect 0.10.1 for the correction", "known_error": "This sort of defect wasn't checked systematically, but donors' levels deeper than 0.1 eV were 0.4 eV from measured ones on average, and anion vacancies' 0.6 eV, and localised holes were up to 0.8 eV too deep; formation energies were 0.5 eV off for Schottky and Frenkel pairs, nearly all in halides, and a like calculation of neutral oxygen vacancies was 0.8 eV off."}, "notes": ["Aligned by the mean electrostatic potential, HSE06's valence-band top lies 0.42 eV below r²SCAN's, and its conduction-band bottom 0.04 eV below r²SCAN's, whose gap is 3.18 eV with the supercell's settings. Unless it is said below, a deep level stays put while those edges move, so its depth changes by that edge's shift.", "The remaining notes are on the crystal's structure and ground state.", "The gap in r²SCAN is typically 20 to 30% too narrow, by our tests."], "caution": "Some of these results are doubtful; see the notes after them.", "structure": {"cell": {"a": 9.001, "c": 6.933}, "sites": [["Na", "6c", 0.146, 0.854, 0], ["Na", "6c", 0.467, 0.533, 0.3301], ["Mg", "2b", "1/3", "2/3", 0.713], ["S", "2b", "1/3", "2/3", 0.0632], ["S", "6c", 0.1856, 0.8144, 0.6041]], "relaxed_in": "r²SCAN", "starting_structure": "a guess, made by putting other elements into another crystal's structure, and relaxing or resizing it with learned potentials"}, "values": {"host_band_gap_eV": 3.56, "stable_charges": [0, -1], "further_charges_may_be_stable": true, "transition_levels": [{"charges": "0/-1", "above_valence_band_eV": 1.09, "below_conduction_band_eV": 2.47, "kind": "hole localised at the defect"}], "formation_energy_with_fermi_level_at_valence_band_top_eV": {"0": 0.97, "-1": 2.06}, "formation_energy_with_fermi_level_in_mid_gap_eV": 0.28, "growth_for_these_energies": {"favours_the_defect": "most", "chemical_potentials_from_elements_at_0_K_eV": {"Na": -1.83}, "in_equilibrium_with": ["solid Na₂Mg₂S₃ from OQMD", "solid Na₂S₂ from the Materials Project"]}, "opposite_growth": {"chemical_potentials_from_elements_at_0_K_eV": {"Na": -0.18}, "in_equilibrium_with": ["elemental Mg", "solid Na₂S from the Materials Project"], "adds_to_formation_energy_eV": 1.66}, "unpaired_electrons": {"0": 1, "-1": 0}, "capture_of_a_carrier": {"charge_before": 0, "captures": "electron", "zero_phonon_line_eV": 2.47, "relaxation_energy_eV": 0.95, "mean_phonon_energy_meV": 27, "huang_rhys_factor": 35.1, "classical_barrier_to_nonradiative_capture_eV": 0.6, "emission_peak_if_radiative_eV": 1.52, "emission_width_at_300_K_eV": 0.55}}, "ground_state": {"method": "r²SCAN", "program": "our DFT code", "energy_above_hull_meV_per_atom": 0, "magnetic_order": "none"}, "notes_on_the_results": {"notes": ["Charges from +1 to −1 were calculated, in a supercell of 66 atoms whose images lie 11.4 Å apart. There, at one mean-value k-point, away from Γ, VASP relaxed ten defect structures with PBEsol, and then, with r²SCAN, the best at each charge that the defect held. A relaxation stops, often at its first step in the second functional, once it is predicted to gain under 4 meV more in the first or 8 meV in the second, and that gain is counted. One that runs out of steps may have up to 50 meV left. The size correction (after Kumagai and Oba) uses a static permittivity of 7.9. Of two sites it is on the one that is lowest at a charge of −1, by 0.15 eV in PBEsol. Its other charges were started only there, and on another site its levels may differ.", "At the level (0/−1) the hole is localised on a pair of S that were 3.88 Å apart. Its energy is taken from the orbital that it empties, in the distorted cell with that orbital filled, since r²SCAN would spread it out, and moves with the valence-band top from r²SCAN to HSE06. It isn't known whether the defect can turn positive, since no starting structure put a second hole into the first one's distortion.", "At a charge of −1, its 5 nearest S (at first 2.79 to 3.21 Å away) move about 0.15 Å outwards, its 2 nearest Mg (at first 3.22 to 3.37 Å away) move about 0.05 Å inwards, and its 2 nearest Na (at first 3.24 Å away) move about 0.25 Å inwards. At a charge of 0 the defect has the localised hole. It is shared by two S, which close from 3.88 to 3.35 Å and hold 52% and 41% of its orbital.", "At a charge of 0 the defect can capture an electron from the conduction-band bottom, which frees 2.47 eV. The atoms then move, by 4.1 amu^½ Å in mass-weighted distance, and give 0.95 eV to phonons, so the emission peaks at 1.52 eV. Of that relaxation, 0.26 eV is the correction for the cell's size, mostly for the ions' polarisation beyond it. The motion and its forces are only those within the cell. By the forces that set off that motion, the phonons' mean energy is 27 meV, and so the Huang–Rhys factor is 35. That makes the band 0.38 eV wide at half its height in the cold, and 0.55 eV at 300 K. The two states' parabolas cross 0.60 eV up, which is the classical barrier to capture without light. Any error in HSE06's gap passes into these energies. Stiff modes rule the phonons' mean energy, so the Huang–Rhys factor is a lower bound. In our tests in GaN, this method's emission peaks were 0.15 to 0.9 eV too low.", "With the Fermi level at the valence-band top, Mg on Na's site and a distant vacancy of Mg together cost 1.5 eV less, so there this vacancy may turn into such a pair. By this method a hole also traps itself in the perfect crystal, by 0.40 eV, so no more than the rest of its depth binds it to the defect.", "With the Fermi level less than 1.50 eV below the conduction-band bottom its energy is below zero, so it would form until it had pushed the Fermi level back.", "HSE06 often makes so wide a gap too narrow, by a few tenths of an eV or, in the widest, by over 2 eV, so levels may lie further from one edge or both than is given, and one just inside the true gap may be missed. The edges' error also passes into the formation energies of charged states, and of those with a shallow or localised carrier."]}, "run_times": {"this_property": ["Our DFT code, r²SCAN single point (22 atoms, 36 k-points): 21 s on 4 vCPUs (Intel Xeon).", "Our DFT code, HSE06 single point (22 atoms, 12 k-points): 41 s on 16 vCPUs (Intel Xeon).", "Our DFT code, r²SCAN single point with band energies (22 atoms, 80 k-points, bands at 4 k-points): 26 s on 4 vCPUs (Intel Xeon).", "Our DFT code, r²SCAN DFPT Γ-point phonons, permittivity and Born charges with their ground state (22 atoms, 36 k-points, further k-points of its own for the field's response): 86 s on 16 vCPUs (Intel Xeon).", "pydefect, finite-size charge corrections, 18 runs: 2 to 9 s each on 4 vCPUs, summing to 57 s.", "Its runs, timed or not, include those on the perfect crystal, and any on an element, but not those behind its hull of competing phases."]}}